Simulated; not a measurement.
{"property": "capture of carriers at a defect's level", "host": "wurtzite GaN", "formula": "GaN", "space_group": "P6_3mc", "defect": "B on a site of Ga next to Cd on a site of Ga", "symbol": "B_Ga–Cd_Ga", "level": "(0/-1)", "series": ["Capture at the levels of B_Ga–Cd_Ga in wurtzite GaN", "Capture at the (0/-1) level of B_Ga in wurtzite GaN, alone and with a neighbouring defect", "Capture at the (0/-1) level of Cd_Ga in wurtzite GaN, alone and with a neighbouring defect"], "method": "Every value is calculated by DFT, and not measured, in our plane-wave PAW DFT code. Each is under its method's name: the screened hybrid HSE06; DD-r²SCAN, which is r²SCAN with a share of 1/ε∞ = 0.184 of unscreened exact exchange; the middle-range hybrid HISS; or plain r²SCAN, whose gap is too narrow. The cell has 156 sites, on r²SCAN's lattice, with one mean-value k-point and smooth cutoffs centred on 480 eV (HSE06 and HISS) and 510 eV (DD-r²SCAN and r²SCAN). Each charge's start came from a search of many sites, shapes and spins in r²SCAN and HSE06, on an earlier build. HSE06 relaxed those starts. To find two states that a downhill path joins, one charge's structure is then given the other charge and relaxed. Each method relaxed both states at those spins, and followed each along the line through the minima, with closed shells kept unpolarised. Lower electronic states were searched for at both minima's structures, and not at the other points. The points take a looser SCF tolerance than the default, which moved a test's energy by under 0.2 meV. Where the carrier leaves its orbital on the defect, the difference of the two curves is extended as a straight line. Levels have Kumagai and Oba's correction (Phys. Rev. B 89, 195205), and count from that method's own band edges. The ions beyond the cell are added, as a second vibration that a point charge displaces, to the relaxation energies, Huang–Rhys factors, light, barriers and cross-sections. Cross-sections follow Alkauskas, Yan and Van de Walle (Phys. Rev. B 90, 075202), on each method's anharmonic curves. All take HSE06's electron–phonon coupling with the bands within 26 meV of the edge, uncorrected for the cell's charge, and a point charge's Sommerfeld factor at HSE06's harmonic mean mass. That analysis is by our own code. There is no spin–orbit coupling, dispersion term, vibrational entropy or narrowing of the gap by vibrations.", "lab_check": {"result": "This kind missed most of the marks that were set before it was compared with measurements. Only its levels passed. The figures are HSE06's, mostly for Si, Ge and GaN, and no gate oxide or silicon nitride was checked.", "levels": "Passed in HSE06 and DD-r²SCAN, and missed in the other two. 55 of 57 were found, and missed by 0.13 eV on average (10% of the gap), and by up to 0.67. DD-r²SCAN's missed by 0.13, HISS's by 0.18 and r²SCAN's by 0.28. Differences within a host missed by 0.14 eV, which is 90% of their mean size, though those over 0.2 eV had the right sign in 93% of pairs. The only three in oxides (Ga₂O₃ and ZnO) were all about 0.4 eV too shallow (34 to 71% of their depth). HSE06's gaps of GaN and AlN are 8% too narrow, and the other hybrids' 5 to 16% too wide. Oxides' gaps may be further off.", "relaxation_energies": "Missed. 20 were too large by 0.17 eV on average (53% of the measured mean), as an offset and not a factor, and the other hybrids' were larger still. In GaN about 0.07 eV of that comes from how the measured ones are defined. Changes within a host were good to 28%, and those over 0.1 eV had the right sign in 96% of pairs. Ten phonon energies were 37% too low, largely as they leave out the ions beyond the cell.", "light": "Missed. All 16 energies were too low, by 0.45 eV on average (17%; DD-r²SCAN's missed by 12% and HISS's by 11%) and by up to 1.3 in ZnO, though changes over 0.2 eV within a host all had the right sign. Ten widths in GaN were within 11% on average, but their order was unreliable.", "cross_sections": "Missed badly. 30 of 44 got a value. The 16 that release under three times their relaxation energy were off by a median factor of 10, and by up to 10⁵. The other 14 were off by a median factor of about 6,000, and by up to 10¹⁰ or more, nearly all too low, as were all 7 at attractive centres.", "barriers": "Missed. The cross-sections' own had a value for only 11, which missed by 0.02 eV on average, or as much as their size. Of the 16 classical barriers on the curves, 8 were under 0.1 eV, and the rest were 0.12 to 2.3 eV. So a high barrier or a small cross-section here doesn't show that the real capture is slow."}, "known_error": "A random sample, of 69 levels of 25 defects, was repeated in HSE06 in a cell about twice as large, at one k-point. In gaps over 2 eV the levels moved by 0.3% of the gap on average, the relaxation energies by 1.5% of their mean and the barriers by 5% of theirs. In narrower gaps those were 1.3%, 7% and 27%, the last mostly in a few cases. Cross-sections typically moved under twofold, but at worst by over 10⁵ (in Ge). By the later, fuller set of those repeats, about one in nine distances between the minima, and one in seven Huang–Rhys factors, moved by 10% or more. Searching 26 crossings in all coordinates changed their barriers by about 20% of their mean, and lowered 5 by over 0.1 eV. In a small cell, VASP's HSE06 repeated 172 sums of the two relaxation energies to 0.3% of their mean in the wider gaps, and to 0.5% in the narrower. In one more it ended in another electronic state, and was 55% higher. A barrier that rests on an extended curve is rough. Searching 61 defects again, with three times the random moves, found a lower state at 7 of their 183 stable charges (4%).", "definitions": "Q is the mass-weighted distance along the straight line from the higher charge's minimum (x = 0) to the lower's (x = 1). A charge's relaxation energy is its energy at the other's structure above its own minimum. Its phonon energy is from the cell's curvature along Q about that minimum, and its Huang–Rhys factor counts the phonons in its relaxation. A barrier on the curves is the least classical energy at which the two states meet, with the carrier at its band's edge. Tunnelling or a crossing off the line can make a real activation energy far lower, and a repulsive centre's field adds to it. Marcus's is (released − λ)²/4λ, for the mean relaxation energy λ, where the two are within twofold. A capture is inverted if it releases more than the final charge's relaxation energy. Light's energies are vertical ones, between the level and that band's edge. They're given where they lie in the gap and both charges keep the carrier on the defect, and don't show that it glows. A width is at half height, for a Gaussian. It takes one vibration along the line for all those in the cell, and so is narrower than they would give wherever soft and stiff ones both take part. A cross-section is for direct capture by many phonons alone, into one final structure, and is the coefficient over √(3kT/m), with the density-of-states mass. It leaves out capture through excited or hydrogen-like states, other vibrations, Auger capture and light, so a real one can be far larger. The carrier is taken to be in its band, though many oxides trap holes by themselves. A host's atom between the sites, with an empty site beside it, has sometimes just swung aside by about 1 Å, with its bonds whole. A small v is a vacancy.", "band_gap_eV": {"HSE06": 3.21, "DD-r²SCAN": 3.69, "HISS": 4.06, "r²SCAN": 2.36}, "level_above_valence_band_eV": {"HSE06": 0.61, "DD-r²SCAN": 0.87, "HISS": 0.94, "r²SCAN": 0.27}, "distance_between_the_minima_u½Å": {"HSE06": 1.53, "DD-r²SCAN": 1.66, "HISS": 1.96, "r²SCAN": 0.76}, "longest_move_of_an_atom_Å": {"HSE06": 0.09, "DD-r²SCAN": 0.1, "HISS": 0.13, "r²SCAN": 0.05}, "part_of_each_relaxation_energy_from_ions_beyond_the_cell_eV": 0.14, "states": [{"charge": 0, "net_spin_μB": 1, "structure_in_HSE06": "One B lies on a 4-fold site of Ga, with 4 N at 1.61 to 1.66 Å. One Cd lies on a 4-fold site of Ga, with 4 N at 2.14 to 2.35 Å. Those two atoms are 3.28 Å apart.", "relaxation_is_a_rough_one_from_an_extended_curve_in": "r²SCAN", "relaxation_energy_eV": {"HSE06": 0.4, "DD-r²SCAN": 0.46, "HISS": 0.62, "r²SCAN": 0.22}, "phonon_energy_meV": {"HSE06": 33, "DD-r²SCAN": 33, "HISS": 33, "r²SCAN": 32}, "Huang_Rhys_factor": {"HSE06": 9.4, "DD-r²SCAN": 11.0, "HISS": 16.0, "r²SCAN": 3.8}}, {"charge": -1, "net_spin_μB": 0, "structure_in_HSE06": "One B lies on a 4-fold site of Ga, with 4 N at 1.57 to 1.71 Å. One Cd lies on a 4-fold site of Ga, with 4 N at 2.18 to 2.21 Å. Those two atoms are 3.15 Å apart.", "relaxation_energy_eV": {"HSE06": 0.58, "DD-r²SCAN": 0.64, "HISS": 0.77, "r²SCAN": 0.27}, "phonon_energy_meV": {"HSE06": 41, "DD-r²SCAN": 40, "HISS": 39, "r²SCAN": 43}, "Huang_Rhys_factor": {"HSE06": 12.0, "DD-r²SCAN": 14.0, "HISS": 18.0, "r²SCAN": 4.5}}], "electron_capture": {"reaction": "B_Ga–Cd_Ga(0) + e⁻ → B_Ga–Cd_Ga(-1)", "centre": "neutral", "energy_released_eV": {"HSE06": 2.6, "DD-r²SCAN": 2.82, "HISS": 3.11, "r²SCAN": 2.09}, "barrier_rests_on_an_extended_curve_in": "r²SCAN", "Marcus's_barrier_eV": {"HSE06": 2.28, "DD-r²SCAN": 2.34, "HISS": 2.09, "r²SCAN": "over 2.5"}, "emitted_light_eV": {"HSE06": 2.02, "DD-r²SCAN": 2.18, "HISS": 2.34, "r²SCAN": 1.82}, "its_width_at_0_K_eV": {"HSE06": 0.42, "DD-r²SCAN": 0.43, "HISS": 0.45, "r²SCAN": 0.33}, "absorbed_light_that_frees_the_carrier_eV": {"HSE06": 3.0, "DD-r²SCAN": 3.28, "HISS": 3.74}, "doubts_on_the_cross_section": "In HSE06 the capture releases over three times its relaxation energy, where one vibration gives far too little, and other routes usually take over.", "direct_multiphonon_cross_section_at_300_K_cm²": {"HSE06": "under 1e-24", "DD-r²SCAN": "under 1e-24", "HISS": "under 1e-24", "r²SCAN": "under 1e-24"}, "in_HSE06": {"coupling_eV_per_u½Å": 0.015, "coupling_taken_at": "B_Ga–Cd_Ga(0)", "Sommerfeld_factor_at_300_K": 1.0}}, "hole_capture": {"reaction": "B_Ga–Cd_Ga(-1) + h⁺ → B_Ga–Cd_Ga(0)", "centre": "attractive", "energy_released_eV": {"HSE06": 0.61, "DD-r²SCAN": 0.87, "HISS": 0.94, "r²SCAN": 0.27}, "barrier_rests_on_an_extended_curve_in": "HSE06, DD-r²SCAN, HISS and r²SCAN", "barrier_on_the_curves_eV": {"HSE06": 0.05, "HISS": 0.06, "r²SCAN": 0.0}, "Marcus's_barrier_eV": {"HSE06": 0.01, "DD-r²SCAN": 0.05, "HISS": 0.02, "r²SCAN": 0.0}, "emitted_light_eV": {"HSE06": 0.21, "DD-r²SCAN": 0.41, "HISS": 0.32}, "its_width_at_0_K_eV": {"DD-r²SCAN": 0.32}, "absorbed_light_that_frees_the_carrier_eV": {"HSE06": 1.19, "DD-r²SCAN": 1.51, "HISS": 1.72, "r²SCAN": 0.54}, "doubts_on_the_cross_section": "A value over 3.2e-14 cm² passes what s-wave scattering allows at 300 K, so it only shows that the capture is very fast.", "direct_multiphonon_cross_section_at_300_K_cm²": {"HSE06": 3.8e-13, "DD-r²SCAN": 5.9e-14, "HISS": 3.4e-13, "r²SCAN": 2.6e-13}, "its_range_among_the_hybrids_in_decades": 0.8, "in_HSE06": {"coupling_eV_per_u½Å": 0.085, "coupling_taken_at": "B_Ga–Cd_Ga(0)", "Sommerfeld_factor_at_300_K": 12.0, "coefficient_at_300_K_cm³_per_s": 3.8e-06, "cross_section_cm²": {"150 K": 6.7e-13, "450 K": 2.8e-13}, "its_activation_energy_near_300_K_eV": -0.02}}, "agreement_between_methods": {"the_level_lies": {"in the gap's lower half": "HSE06, DD-r²SCAN, HISS and r²SCAN"}, "the_lower_barrier_on_the_curves_is": {"the hole's": "HSE06, DD-r²SCAN, HISS and r²SCAN"}, "the_electron's_capture_is": {"inverted": "HSE06, DD-r²SCAN, HISS and r²SCAN"}, "the_hole's_capture_is": {"inverted": "HSE06, DD-r²SCAN, HISS and r²SCAN"}, "range_of_λ_among_the_hybrids_as_percent_of_its_mean": 36}, "atoms_in_HSE06": {"orbital_that_takes_the_carrier": "By Löwdin's projections at x = 0.5 and one k-point, which can make like atoms differ, it has 49% on N1 (mostly p), 7% on N5 (mostly p), 6% on N2 (mostly p), 6% on N7 (mostly p) and 5% on Cd1 (mostly d), and 5% on the half of the atoms that is furthest from the defect.", "bonds_and_near_distances_that_change_most_Å_from_0_to_-1": ["N1–Cd1 2.354 → 2.209", "Ga2–N1 2.040 → 1.958", "N1–Ga1 2.029 → 1.950", "N4–B1 1.665 → 1.710", "N3–B1 1.649 → 1.694", "N6–Cd1 2.146 → 2.188"], "columns": "atom | place at x = 0, in Å from the defect's middle | move to x = 1, in Å | moments at x = 0 and 1, in μB | Bader charges likewise", "nearest_atoms": ["B1 | -0.81 -1.43 0.01 | -0.04 0.07 -0.04 | 0.01 0.00 | 2.19 2.18", "Cd1 | 0.81 1.43 -0.01 | -0.07 -0.06 -0.01 | 0.06 0.00 | 1.02 1.00", "N1 | -1.00 0.05 -0.62 | 0.03 0.05 0.00 | 0.57 0.00 | -1.43 -1.80", "N2 | -2.17 -2.17 -0.56 | -0.01 -0.03 0.00 | 0.07 0.00 | -1.75 -1.78", "N3 | 0.56 -2.15 -0.55 | 0.00 0.01 -0.01 | 0.00 0.00 | -1.79 -1.76", "N4 | -0.79 -1.36 1.67 | -0.01 0.02 0.00 | 0.00 0.00 | -1.78 -1.75", "N5 | 2.54 0.39 -0.72 | 0.03 0.01 0.01 | 0.05 0.00 | -1.63 -1.66", "N6 | 0.79 3.45 -0.72 | 0.01 -0.01 0.01 | 0.01 0.00 | -1.64 -1.66", "N7 | 0.79 1.40 2.14 | 0.02 0.01 0.02 | 0.04 0.00 | -1.63 -1.66", "Ga1 | -2.40 1.36 0.03 | 0.04 -0.05 -0.03 | 0.01 0.00 | 1.67 1.68", "Ga2 | -0.79 0.42 -2.62 | -0.02 -0.01 0.07 | 0.01 0.00 | 1.67 1.67"]}, "curves_in_HSE06": {"columns": "x | Q in u½Å | the cell's energy in eV above its own minimum, of B_Ga–Cd_Ga(0) | of B_Ga–Cd_Ga(-1). Brackets mark a point that the curve leaves out, as one charge's electrons are changing their state there or before it, and a dash one that wasn't obtained.", "points": ["-2.90 | -4.44 | 2.588 | 5.489", "-2.11 | -3.23 | 1.393 | 3.673", "-1.38 | -2.11 | 0.600 | 2.251", "-0.69 | -1.05 | 0.148 | 1.181", "0.00 | 0.00 | 0.000 | 0.435", "0.25 | 0.38 | 0.019 | 0.248", "0.50 | 0.77 | 0.073 | 0.112", "0.75 | 1.15 | 0.157 | 0.029", "1.00 | 1.53 | 0.258 | 0.000", "2.11 | 3.23 | – | 0.615", "2.64 | 4.05 | – | 1.418", "3.19 | 4.88 | – | 2.622"]}, "host_crystal": {"primitive_cell_Å": ["3.1839 0.0000 0.0000", "-1.5920 2.7574 0.0000", "0.0000 0.0000 5.1846"], "supercell_matrix": [[3, -1, 1], [-2, -3, 2], [1, -2, -2]], "nearest_image_Å": 12.6, "means_over_directions_in_r²SCAN": {"optical_permittivity": 5.43, "static_permittivity": 9.95, "mean_longitudinal_optical_phonon_meV": 91}, "masses_of_one_band_and_valley_in_HSE06": {"electron": {"density_of_states": 0.2, "harmonic_mean": 0.2}, "hole": {"density_of_states": 1.4, "harmonic_mean": 0.51}}}, "run_times": ["HSE06 relaxation and search for lower electronic states in our DFT code, 3 runs (156 atoms): 19 to 32 s each on one H100.", "HSE06 in our DFT code: both charges' relaxations, the points of both curves, and the searches for lower electronic states (156 atoms): 160 s on one H100.", "HSE06 relaxation of the perfect supercell, and band edges in the primitive cell, in our DFT code (156 atoms): 19 s on one H200.", "HSE06 electron–phonon couplings with the band edges in our DFT code (156 atoms): 127 s on one H100.", "DD-r²SCAN in our DFT code: both charges' relaxations, the points of both curves, and the searches for lower electronic states (156 atoms): 201 s on one H100.", "DD-r²SCAN relaxation of the perfect supercell, and band edges in the primitive cell, in our DFT code (156 atoms): 17 s on one H200.", "HISS in our DFT code: both charges' relaxations, the points of both curves, and the searches for lower electronic states (156 atoms): 215 s on one H100.", "HISS relaxation of the perfect supercell, and band edges in the primitive cell, in our DFT code (156 atoms): 28 s on one H200.", "r²SCAN in our DFT code: both charges' relaxations, the points of both curves, and the searches for lower electronic states (156 atoms): 762 s on 32 vCPUs (AMD EPYC 9755).", "r²SCAN relaxation of the perfect supercell, and band edges in the primitive cell, in our DFT code (156 atoms): 12 s on one H200."]}